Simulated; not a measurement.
{"material": "amorphous SiO₂/largely crystalline HfO₂ with an oxide layer of 75% Ba and 25% Po", "family": "dipole layers between amorphous silica and largely crystalline hafnia", "design": {"dopant": "Ba", "codopant": "Po", "share": 25}, "added_cations_1e14_per_cm2": {"Ba": 5.44, "Po": 1.81}, "method": "Learned potentials made this structure. NEP89 quenched the two films, and PET-MAD relaxed them, and then, with every mass set to 25 u, melted the middle of the stack at 5000 K, held it at 3200 K for 4.5 ps, cooled it to 1400 K in 9 ps and then to 100 K, and relaxed it. r²SCAN at 500 eV (PAW, Γ point, dipole correction) then relaxed it for up to 12 steps, towards 0.12 eV/Å. Atoms tagged 0 stayed where the potentials put them, and those tagged 2 moved as one body. The undoped stacks' and crystalline oxides' values were calculated beforehand in the DFT code, with the same PAW files. A threshold shift is the vacuum step of a blank, which is the same stack with a layer of HfO₂, less this stack's.", "check_against_measurements": "This method missed its check: for six elements, differences between mean shifts were 0.32 V off, where 0.25 was allowed and predicting no change gives 0.44. That supports a large change's direction, and not its size. The other quantities are unchecked. No measured shift was compared for Ba. No measured shift was compared for Po.", "limits": "There is no silicon channel, gate metal or fixed charge, and the layer was put at the interface by hand. The potentials have no explicit long-range electrostatics. PET-MAD's energies favour large dipoles more than r²SCAN's do, so it probably exaggerates differences between layers. The slab's free faces can set its gap. The melt's height is fixed by an assumed volume for each oxide, which the added thickness mostly repeats.", "note": "This is one small glass. Its step scatters from glass to glass by 0.6 to 1.2 V, depending on the layer, so only the mean of many is a prediction. A state's shares are as the DFT code divides it among the atoms, and another division would give other shares.", "zero_of_the_shifts": "The blank only adds HfO₂ to HfO₂, which should shift nothing, yet its vacuum step lies 0.26 ± 0.05 V from that of the stack with no layer, for an unknown cause. So the zero of these shifts is unsure by about that much, and those from the blank were mostly more negative than the measured ones.", "threshold_shift_of_all_cells_V": {"mean": -1.208, "standard_error": 0.083, "cells": 128, "mean_from_the_stack_with_no_layer": -0.944}, "r2SCAN": {"vacuum_step_hafnia_less_silica_eV": -0.61, "slab_gap_eV": 3.031, "highest_filled_state_shares": {"Si": 0.0, "O": 0.94, "Hf": 0.05, "Ba": 0.01, "Po": 0.0}, "lowest_empty_state_shares": {"Si": 0.03, "O": 0.52, "Hf": 0.0, "Ba": 0.02, "Po": 0.43}, "threshold_shift_V": -0.786, "largest_force_left_eV_per_angstrom": 0.098, "dopants": {"Ba": {"effective_coordination_number": 4.57, "oxygen_bond_angstrom": 2.686, "share_of_its_oxygens_on_Si": 0.79, "share_of_its_oxygens_on_Hf": 0.29}, "Po": {"effective_coordination_number": 3.84, "oxygen_bond_angstrom": 2.119, "share_of_its_oxygens_on_Si": 0.56, "share_of_its_oxygens_on_Hf": 0.33}}, "Si_O_Si_bridges": 38, "oxygens_on_one_Si": 20, "O_O_bonds": 0}, "structure_from_the_learned_potentials": {"cell_angstrom": [10.5, 10.5, 30.0], "elements": "Si O O Si O O O O O O O O O O Si O O O O Si O Si O Si O O O Si O O Si O Si Si O O O O O Si O O Si Si Si Si Si O O O O O O Si Si O O O Si Si Si Si O O O O O O Si Si O O O O Hf O O Hf Hf O O Hf O O O O O Hf Hf O O Hf Hf O O Hf O O O O O Hf O O O Hf Hf Hf O O Hf O O O Hf O O O O O O O O Hf O Hf Hf Hf Hf O O O O O O O O Hf Hf Hf Hf O O O Ba Ba O Ba O Ba Ba O O Po O O O Po O Ba O O", "tags": "100111110011010010000000101011011001100100010100000110010011110011111001221221222221111112221121211121212221121212221122112211212111221212221111111111111111111111", "positions_angstrom": [[5.886, 4.398, 9.763], [6.033, 1.217, 6.508], [3.886, 8.082, 8.824], [3.41, 4.704, 11.665], [2.665, 3.596, 12.564], [8.722, 5.783, 12.524], [9.122, 3.11, 9.257], [6.887, 5.346, 10.682], [4.447, 2.524, 8.234], [1.002, 2.716, 5.471], [1.231, 1.889, 13.694], [6.542, 4.397, 13.194], [8.086, 0.843, 8.194], [1.441, 7.709, 9.953], [3.244, 1.565, 8.764], [6.092, 9.52, 8.04], [2.445, 5.366, 10.536], [9.304, 9.105, 8.243], [6.905, 5.936, 6.236], [1.547, 9.244, 6.075], [5.449, 5.414, 8.487], [9.769, 4.477, 8.704], [0.288, 3.91, 7.603], [2.596, 6.413, 6.198], [8.159, 1.04, 10.709], [10.462, 9.365, 5.796], [0.318, 4.437, 13.701], [6.982, 0.121, 7.21], [10.161, 6.803, 14.547], [4.644, 4.088, 10.79], [2.14, 1.703, 6.086], [6.517, 7.116, 12.535], [4.759, 10.02, 16.097], [4.805, 9.402, 9.011], [7.857, 9.764, 6.142], [6.634, 3.005, 9.422], [0.652, 6.548, 12.11], [8.753, 5.523, 8.013], [1.642, 5.239, 5.6], [1.039, 3.246, 12.813], [5.622, 3.816, 6.335], [9.032, 7.354, 6.179], [8.516, 5.862, 6.449], [6.305, 4.19, 14.86], [4.952, 2.414, 6.684], [0.362, 0.608, 14.301], [9.152, 8.893, 6.607], [4.192, 6.049, 6.178], [2.104, 0.169, 5.534], [2.278, 7.878, 5.493], [9.487, 4.816, 5.588], [2.823, 1.665, 10.294], [9.303, 1.034, 14.411], [5.515, 5.344, 6.851], [2.284, 7.912, 8.575], [5.43, 9.389, 10.504], [2.138, 6.531, 7.753], [2.01, 1.713, 7.722], [7.944, 1.973, 9.452], [1.085, 6.222, 10.592], [10.178, 5.888, 13.268], [7.14, 5.578, 12.299], [3.814, 0.082, 8.602], [1.738, 9.137, 7.678], [10.41, 5.471, 9.816], [4.474, 8.386, 16.193], [3.846, 5.879, 12.702], [2.21, 3.237, 15.933], [3.638, 4.024, 16.157], [0.465, 4.179, 6.013], [3.65, 2.209, 5.736], [0.291, 3.026, 11.466], [7.366, 10.272, 24.463], [2.118, 3.261, 24.48], [9.955, 10.473, 18.213], [2.118, 10.266, 24.468], [4.561, 6.758, 24.529], [5.07, 0.082, 19.368], [5.99, 3.261, 22.989], [9.805, 3.265, 24.526], [7.365, 3.268, 24.456], [0.745, 10.266, 22.996], [9.807, 6.768, 24.52], [1.05, 6.855, 20.837], [0.82, 8.748, 18.606], [6.463, 10.283, 20.862], [3.902, 1.83, 19.85], [7.296, 8.387, 20.342], [7.37, 5.085, 20.384], [2.117, 6.768, 24.478], [4.561, 3.256, 24.524], [0.747, 3.267, 23.005], [1.764, 4.978, 20.239], [6.15, 6.78, 20.905], [10.13, 5.016, 22.711], [7.755, 1.84, 20.386], [2.154, 8.514, 22.516], [8.619, 3.576, 20.107], [6.239, 4.952, 18.721], [8.81, 8.884, 19.156], [7.402, 8.515, 22.511], [9.998, 7.124, 18.879], [10.128, 8.517, 22.705], [0.606, 5.344, 18.708], [2.157, 5.018, 22.523], [8.66, 8.516, 24.093], [3.41, 1.508, 24.101], [8.033, 1.1, 15.93], [3.476, 5.578, 16.606], [7.404, 5.024, 22.507], [2.05, 8.584, 20.248], [4.56, 10.258, 24.527], [9.227, 1.809, 17.303], [9.807, 10.266, 24.519], [8.657, 1.516, 24.09], [7.4, 1.517, 22.505], [6.371, 1.646, 18.885], [5.874, 8.72, 18.843], [10.129, 1.519, 22.706], [4.874, 1.509, 22.705], [3.24, 7.429, 19.002], [9.112, 6.612, 17.3], [4.879, 5.012, 22.714], [3.409, 8.508, 24.102], [1.148, 3.155, 20.814], [5.012, 3.389, 19.113], [8.657, 5.016, 24.093], [2.556, 1.368, 16.693], [5.991, 10.262, 22.994], [1.469, 1.117, 18.395], [8.634, 6.649, 20.297], [3.936, 8.888, 13.041], [2.154, 1.521, 22.517], [4.877, 8.51, 22.711], [7.155, 2.887, 15.339], [7.367, 6.767, 24.472], [0.68, 9.891, 13.321], [0.748, 6.767, 23.002], [5.996, 6.762, 22.999], [3.412, 5.009, 24.107], [2.048, 1.356, 20.368], [9.255, 0.809, 19.84], [6.693, 5.538, 15.599], [6.114, 3.355, 20.908], [1.933, 8.187, 14.795], [8.018, 8.391, 10.023], [3.665, 0.318, 15.163], [0.28, 0.76, 10.647], [6.279, 10.379, 15.745], [4.072, 1.158, 12.584], [9.862, 4.288, 16.623], [0.965, 10.227, 20.902], [1.018, 0.37, 15.817], [4.759, 6.916, 17.815], [3.453, 9.99, 20.367], [3.533, 4.62, 19.59], [4.155, 0.143, 17.517], [4.61, 7.612, 11.737], [4.676, 3.842, 14.906], [7.852, 7.806, 15.49], [4.192, 2.939, 17.28], [8.848, 9.866, 16.676]]}, "structure_after_r2SCAN": {"cell_angstrom": [10.5, 10.5, 30.0], "elements": "Si O O Si O O O O O O O O O O Si O O O O Si O Si O Si O O O Si O O Si O Si Si O O O O O Si O O Si Si Si Si Si O O O O O O Si Si O O O Si Si Si Si O O O O O O Si Si O O O O Hf O O Hf Hf O O Hf O O O O O Hf Hf O O Hf Hf O O Hf O O O O O Hf O O O Hf Hf Hf O O Hf O O O Hf O O O O O O O O Hf O Hf Hf Hf Hf O O O O O O O O Hf Hf Hf Hf O O O Ba Ba O Ba O Ba Ba O O Po O O O Po O Ba O O", "tags": "100111110011010010000000101011011001100100010100000110010011110011111001221221222221111112221121211121212221121212221122112211212111221212221111111111111111111111", "positions_angstrom": [[5.944, 4.434, 9.744], [6.033, 1.217, 6.508], [3.886, 8.082, 8.824], [3.471, 4.749, 11.624], [2.716, 3.656, 12.528], [8.839, 5.86, 12.454], [9.139, 3.098, 9.252], [6.994, 5.386, 10.576], [4.447, 2.524, 8.234], [1.002, 2.716, 5.471], [1.283, 1.806, 13.39], [6.656, 4.435, 12.997], [8.086, 0.843, 8.194], [1.466, 7.709, 9.96], [3.244, 1.565, 8.764], [6.092, 9.52, 8.04], [2.534, 5.388, 10.46], [9.304, 9.105, 8.243], [6.905, 5.936, 6.236], [1.547, 9.244, 6.075], [5.449, 5.414, 8.487], [9.769, 4.477, 8.704], [0.288, 3.91, 7.603], [2.596, 6.413, 6.198], [8.137, 1.077, 10.704], [10.462, 9.365, 5.796], [0.308, 4.363, 13.664], [6.982, 0.121, 7.21], [10.263, 6.749, 14.547], [4.724, 4.12, 10.788], [2.14, 1.703, 6.086], [6.629, 7.179, 12.427], [4.814, 10.115, 15.894], [4.805, 9.402, 9.011], [7.857, 9.764, 6.142], [6.647, 3.018, 9.379], [0.805, 6.467, 12.12], [8.753, 5.523, 8.013], [1.642, 5.239, 5.6], [1.099, 3.279, 12.712], [5.622, 3.816, 6.335], [9.032, 7.354, 6.179], [8.516, 5.862, 6.449], [6.419, 4.236, 14.646], [4.952, 2.414, 6.684], [0.415, 0.574, 14.108], [9.152, 8.893, 6.607], [4.192, 6.049, 6.178], [2.104, 0.169, 5.534], [2.278, 7.878, 5.493], [9.487, 4.816, 5.588], [2.851, 1.697, 10.293], [9.356, 1.017, 14.127], [5.515, 5.344, 6.851], [2.284, 7.912, 8.575], [5.409, 9.455, 10.505], [2.138, 6.531, 7.753], [2.01, 1.713, 7.722], [7.946, 2.0, 9.43], [1.14, 6.197, 10.566], [10.269, 5.859, 13.248], [7.274, 5.651, 12.171], [3.814, 0.082, 8.602], [1.738, 9.137, 7.678], [10.459, 5.463, 9.789], [4.509, 8.509, 16.082], [3.901, 5.934, 12.65], [2.315, 3.368, 15.609], [3.72, 4.182, 15.9], [0.465, 4.179, 6.013], [3.65, 2.209, 5.736], [0.391, 3.188, 11.323], [7.479, 10.586, 24.193], [2.231, 3.575, 24.21], [10.069, 10.684, 17.964], [2.231, 10.58, 24.198], [4.675, 7.072, 24.259], [5.174, 0.334, 19.117], [6.104, 3.575, 22.719], [9.919, 3.579, 24.256], [7.479, 3.582, 24.186], [0.858, 10.58, 22.727], [9.92, 7.082, 24.25], [1.096, 7.162, 20.593], [0.939, 8.984, 18.344], [6.582, 10.583, 20.588], [4.035, 2.108, 19.621], [7.398, 8.67, 20.104], [7.468, 5.38, 20.118], [2.231, 7.082, 24.209], [4.675, 3.57, 24.254], [0.861, 3.581, 22.736], [1.954, 5.336, 19.971], [6.226, 7.066, 20.618], [10.244, 5.33, 22.441], [7.863, 2.121, 20.103], [2.267, 8.828, 22.247], [8.683, 3.873, 19.691], [6.301, 5.269, 18.446], [8.95, 9.161, 18.984], [7.516, 8.829, 22.242], [10.091, 7.375, 18.713], [10.242, 8.831, 22.435], [0.76, 5.648, 18.466], [2.27, 5.332, 22.254], [8.774, 8.83, 23.824], [3.523, 1.822, 23.832], [8.111, 1.142, 15.663], [3.604, 5.732, 16.368], [7.517, 5.338, 22.238], [2.124, 8.89, 20.033], [4.674, 10.572, 24.257], [9.292, 1.93, 16.996], [9.92, 10.58, 24.25], [8.77, 1.83, 23.821], [7.514, 1.831, 22.235], [6.482, 1.899, 18.601], [5.95, 8.942, 18.609], [10.243, 1.833, 22.437], [4.987, 1.823, 22.435], [3.285, 7.545, 18.965], [9.037, 6.781, 17.265], [4.993, 5.326, 22.444], [3.523, 8.822, 23.832], [1.317, 3.502, 20.52], [5.144, 3.614, 18.821], [8.771, 5.33, 23.824], [2.634, 1.53, 16.43], [6.105, 10.576, 22.724], [1.576, 1.379, 18.138], [8.741, 6.937, 20.152], [4.097, 8.863, 13.011], [2.267, 1.835, 22.247], [4.991, 8.824, 22.441], [7.184, 2.878, 15.089], [7.48, 7.081, 24.203], [0.7, 9.801, 13.188], [0.861, 7.081, 22.732], [6.11, 7.076, 22.729], [3.526, 5.323, 23.837], [2.157, 1.679, 20.104], [9.364, 1.114, 19.558], [6.908, 5.537, 15.401], [6.231, 3.659, 20.624], [2.054, 8.159, 14.714], [8.095, 9.003, 10.257], [3.711, 0.393, 14.942], [0.4, 0.906, 10.609], [6.331, 10.446, 15.484], [4.208, 1.242, 12.541], [9.805, 4.454, 16.594], [1.058, 10.554, 20.628], [1.069, 0.467, 15.628], [4.794, 7.046, 17.763], [3.547, 10.27, 20.093], [3.692, 4.899, 19.239], [4.255, 0.35, 17.278], [4.704, 7.608, 11.697], [4.78, 3.967, 14.673], [7.9, 7.874, 15.349], [4.253, 3.109, 17.037], [8.941, 9.96, 16.47]]}, "run_times": ["melt and quench of 2 cells with the learned potential PET-MAD, 64 runs (162 atoms): 1,970 to 12,846 s each on 4 vCPUs (AMD EPYC, Intel Xeon).", "r²SCAN relaxation, 128 runs (162 atoms): 371 to 2,532 s each on 16 vCPUs (AMD EPYC, Intel Xeon).", "HSE06 single point, 4 runs (162 atoms): 584 to 1,464 s each on 16 vCPUs (AMD EPYC, Intel Xeon)."]}